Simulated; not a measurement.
{"property": "core-level binding energies and their shifts (XPS)", "surface": "Ru(0001), with a quarter layer of O in hcp hollows (2×2)", "species": "HexSH (hexanethiol), adsorbed whole. Its S is bonded to 1 Ru of the surface; 1 of its H is bonded to 1 Ru of the surface. It donates 1 hydrogen bond.", "structure_from": "r²SCAN+rVV10 in our DFT code relaxed it, after a search with a learned potential. It's the lowest structure found in which the adsorbate stays whole, and its reactions, which may lead lower, weren't searched for. In that functional it lies at -2.22 eV from the clean slab and the free adsorbate.", "series": ["Core levels after adsorption of H2S and the thiols, RSH, on Ru(0001), with a quarter layer of O in hcp hollows (2×2), changing the group R", "Core levels after adsorption of HexSH on metals with adsorbed O, changing the metal, with its usual cover of O", "Core levels after adsorption of HexSH on the metals, nitrides and oxides that meet in selective deposition, changing the surface", "Core levels after adsorption of HexSH on Ru(0001), changing how the surface is ended"], "slab": "The slab was cut from the bulk crystal, with 4 atomic layers. The lowest 2 are held at the bulk's places. Here its cell has 64 Ru, 4 O, 6 C, S and 14 H in all, on 1.01 nm², which makes 0.99 of the added species per nm².", "definition": "A binding energy is the energy that takes one electron out of that atom's core shell, with the other electrons relaxed and the nuclei held, as in the main line of an X-ray photoelectron spectrum (XPS). It counts from the Fermi level. For a shift from a gas, the clean face's work function is added. A shift is this line less the other, so that a positive one is a higher binding energy. Its initial-state part is the change in the depth of the shell's Kohn–Sham level without a hole, and its final-state part is the rest, which is negative where the hole is better screened. Satellites, multiplets and vibrations are left out.", "method": "Plane-wave PAW DFT in VASP 6.6.1, in r²SCAN, RPBE and PBEsol, all on that one structure, with a cutoff of 450 eV, real-space projectors, Gaussian smearing of 0.15 eV, a shifted 3×3 mesh, and the Coulomb kernel cut off across the vacuum. The PAW files are Ru, O, C, S_GW and H. Each energy is the difference of two self-consistent total energies, with and without the hole (ΔSCF). The hole is spherical and has no spin, and the rest of the core is frozen. The runs have no spin. The electron goes to the Fermi level. Our own classical correction, for a charge and its mirror image with the calculated dipole, takes out the repulsion of the hole's periodic images. Charges are Bader's, from critic2, and count the hole's own. They're only a rough guide to a shift, since a hole makes its atom's basin swell, and the border between two atoms of one element moves easily. So a species' gain of Bader electrons overstates what the hole draws from the slab, most of all where its atom is bonded to the surface. A bond here is a distance within about 0.4 Å of the sum of two covalent radii.", "scale": "The calculation gives only differences, so each functional is made to match one measured line of each element, which no shift depends on: S 2p3/2 at 170.2 eV in H2S gas (as given by Jolly, 1980); C 1s at 290.84 eV in CH4 gas (as given by Wang and Chong, 2025); Ru 3d5/2 at 280 eV from the Fermi level in ruthenium (as given by the X-Ray Data Booklet).", "known_errors": "Our lab check was on faces of metals, clean and with atoms or small molecules. r²SCAN missed 19 measured shifts of the substrate's own top atoms by 0.07 eV on average, or 20% of their mean size (RPBE by 0.06 eV and PBEsol by 0.06 eV), and by 0.1 at most, and had the right sign in 15 of the 15 of 0.2 eV or more. It missed 34 binding energies by 0.20 eV on average, or 0.05% (RPBE by 0.26 eV and PBEsol by 0.27 eV), and by 0.7 at most. In a change of those from one species or surface to another it missed by 0.29 eV, or 23% of the changes' mean size. That met our own marks. It had no case like this one, with such a species on this sort of substrate, so these values' errors may be larger. On the molecules by which we chose the PAW files, r²SCAN's shifts differed on average from those of all-electron PySCF, whose whole core relaxes, by 0.29 eV for S (6%; 6 molecules; 0.05 eV in the final-state part alone), 0.05 eV for C (1%; 10 molecules; 0.03 eV in the final-state part alone) and 0.34 eV for Ru (5%; 3 molecules; 0.07 eV in the final-state part alone). In tests on Al, Cu or Ru, a line moved by 0.02 eV on average and 0.07 at most with the holes twice as far apart, at the same coverage (6 holes, in PBEsol); by 0.01 eV on average and 0.02 at most with a finer k-mesh (6 holes, in PBEsol); by 0.04 eV on average and 0.14 at most with a cutoff of 600 eV and exact projectors (6 holes, in r²SCAN). At the top of a tall species the holes' distance moved one by 0.11 eV. No thicker slab of a metal was tested. No shift of a surface species from a free molecule was checked against measurements, and such a one also has the error of the face's vacuum level. The lines are for this coverage, and include the field of the species in the other cells. In three PBEsol tests outside metals, a quarter of the coverage moved a line by 0.14 to 0.37 eV, or 14 to 27% of the species' change to the vacuum level. A line also depends on its structure: bonds 0.02 Å shorter moved one molecule's Hf 4f by 0.22 eV.", "substrate": {"about": "Its own lines are of a hole in a supercell of 96 atoms of the bulk crystal, at the slab's calculated lattice. The scales' crystals have lattices of their own, so even a pure metal's line can differ a little from the one that sets its scale.", "binding_energy_eV": {"Ru 3d5/2": {"r²SCAN": 279.99, "RPBE": 280.0, "PBEsol": 279.99}}, "clean_face's_work_function_eV": {"r²SCAN": 5.21, "RPBE": 5.02, "PBEsol": 5.3}, "work_function_with_the_species_in_r²SCAN_eV": 3.98}, "lines": [{"line": "S 2p3/2", "atom": "S1", "which_is": "S in HexSH, bonded to H and C, and to Ru of the surface", "atoms_like_it_with_itself": 1, "bond_lengths_ang": {"H": [1.35], "C": [1.83], "surface Ru": [2.4]}, "hydrogen_bonds": ["donated to O, 2.21 Å from the H"], "height_over_the_clean_face's_outermost_heavy_atom_ang": 1.2, "binding_energy_eV": {"r²SCAN": 163.34, "RPBE": 163.36, "PBEsol": 163.32}, "in_r²SCAN": {"bader_charge_without_and_with_the_hole_e": [0.01, -0.13], "species'_gain_of_bader_electrons_with_the_hole": 0.6, "correction_for_the_hole's_images_already_included_eV": -0.03}}, {"line": "C 1s", "atom": "C2", "which_is": "C in HexSH, bonded to 2 H, C and S", "atoms_like_it_with_itself": 1, "bond_lengths_ang": {"H": [1.09, 1.09], "C": [1.52], "S": [1.83]}, "height_over_the_clean_face's_outermost_heavy_atom_ang": 2.2, "binding_energy_eV": {"r²SCAN": 284.87, "RPBE": 284.87, "PBEsol": 284.85}, "in_r²SCAN": {"bader_charge_without_and_with_the_hole_e": [-0.1, -1.08], "species'_gain_of_bader_electrons_with_the_hole": 0.56, "correction_for_the_hole's_images_already_included_eV": -0.08}}, {"line": "C 1s", "atom": "C3", "which_is": "C in HexSH, bonded to 3 H and C", "atoms_like_it_with_itself": 1, "bond_lengths_ang": {"H": [1.09, 1.09, 1.12], "C": [1.52]}, "height_over_the_clean_face's_outermost_heavy_atom_ang": 1.8, "binding_energy_eV": {"r²SCAN": 284.21, "RPBE": 284.21, "PBEsol": 284.12}, "in_r²SCAN": {"bader_charge_without_and_with_the_hole_e": [-0.01, -1.12], "species'_gain_of_bader_electrons_with_the_hole": 0.37, "correction_for_the_hole's_images_already_included_eV": -0.07}}, {"line": "C 1s", "atom": "C4", "which_is": "C in HexSH, bonded to 2 H and 2 C", "atoms_like_it_with_itself": 4, "bond_lengths_ang": {"H": [1.1, 1.1], "C": [1.52, 1.52]}, "height_over_the_clean_face's_outermost_heavy_atom_ang": 2.7, "doubt": "With a hole in every cell the work function is under 2 eV, so the species probably draws too many electrons. In one such test, putting the holes twice as far apart cut those by 30%, and the line by 0.11 eV.", "binding_energy_eV": {"r²SCAN": 284.82, "RPBE": 284.87, "PBEsol": 284.78}, "in_r²SCAN": {"bader_charge_without_and_with_the_hole_e": [0.06, -1.07], "species'_gain_of_bader_electrons_with_the_hole": 0.34, "range_of_the_like_atoms'_initial-state_shifts_from_this_one_eV": [-0.06, 0.44], "correction_for_the_hole's_images_already_included_eV": -0.2}}, {"line": "Ru 3d5/2", "atom": "Ru5", "which_is": "surface Ru bonded to 9 Ru, and to S of the species", "atoms_like_it_with_itself": 1, "bond_lengths_ang": {"Ru": "2.60 to 2.72", "species S": [2.4]}, "height_over_the_clean_face's_outermost_heavy_atom_ang": -1.2, "binding_energy_eV": {"r²SCAN": 279.66, "RPBE": 279.69, "PBEsol": 279.7}, "shifts": [{"from": "the substrate's own line", "eV": {"r²SCAN": -0.34, "RPBE": -0.31, "PBEsol": -0.29}, "initial-state_part_in_r²SCAN_eV": -0.35, "final-state_part_in_r²SCAN_eV": 0.01}], "in_r²SCAN": {"bader_charge_without_and_with_the_hole_e": [0.04, -0.26], "correction_for_the_hole's_images_already_included_eV": 0.0}}, {"line": "Ru 3d5/2", "atom": "Ru6", "which_is": "surface Ru bonded to H and 9 Ru", "atoms_like_it_with_itself": 1, "bond_lengths_ang": {"H": [2.04], "Ru": "2.56 to 2.71"}, "height_over_the_clean_face's_outermost_heavy_atom_ang": -1.2, "binding_energy_eV": {"r²SCAN": 279.55, "RPBE": 279.57, "PBEsol": 279.6}, "shifts": [{"from": "the substrate's own line", "eV": {"r²SCAN": -0.44, "RPBE": -0.43, "PBEsol": -0.39}, "initial-state_part_in_r²SCAN_eV": -0.41, "final-state_part_in_r²SCAN_eV": -0.03}], "in_r²SCAN": {"bader_charge_without_and_with_the_hole_e": [0.01, -0.26], "correction_for_the_hole's_images_already_included_eV": 0.0}}], "agreement_of_the_functionals": {"shifts_whose_sign_they_agree_on": 2, "shifts_whose_sign_they_disagree_on": 0, "their_mean_span": "0.05 eV, or 13% of the shifts' mean size"}, "clean_face's_top_atoms'_binding_energies_in_r²SCAN_eV": ["Ru bonded to O and 9 Ru, 1.1 Å deep: 280.10", "Ru bonded to 9 Ru, 1.2 Å deep: 279.49", "Ru bonded to 12 Ru, 3.2 Å deep: 280.20"], "structure": {"about": "In Å, with z along the outward normal. The atoms with lines are numbered, and the rest of the species and the slab's nearest atoms follow.", "cell_ang": [[10.788, 0.0, 0.0], [-5.394, 9.343, 0.0], [0.0, 0.0, 23.0]], "atoms": ["S1 0.00 0.00 0.00", "C2 -1.51 -0.28 1.01", "C3 -3.15 4.77 0.56", "C4 -2.13 4.11 1.47", "Ru5 -0.28 -0.08 -2.38", "Ru6 -2.97 4.59 -2.42", "C -2.33 2.60 1.54", "C -1.27 1.89 2.37", "C -1.40 0.37 2.38", "H -2.97 5.83 0.41", "H -4.18 4.62 0.90", "H -3.11 4.23 -0.42", "H -2.19 4.55 2.47", "H -1.12 4.32 1.10", "H -3.33 2.37 1.93", "H -2.31 2.22 0.51", "H -1.32 2.25 3.41", "H -0.27 2.18 2.01", "H -2.31 0.09 2.92", "H -0.57 -0.07 2.93", "H -1.60 -1.36 1.07", "H -2.37 0.09 0.45", "H 0.03 1.34 0.18", "O -0.26 3.03 -1.20", "O -2.96 7.69 -1.23", "O -2.98 -1.66 -1.22", "Ru -2.97 3.00 -4.43", "Ru -4.35 5.38 -4.44", "Ru -1.60 5.38 -4.44", "Ru -0.27 -1.67 -4.44", "Ru -1.65 0.71 -4.44", "Ru 1.10 0.70 -4.44", "Ru -1.70 2.21 -2.36", "Ru -4.40 6.88 -2.36", "Ru -2.98 0.00 -2.36", "Ru -1.53 6.88 -2.36", "Ru -4.24 2.20 -2.35", "Ru -5.68 4.67 -2.35", "Ru -1.55 -2.48 -2.35", "Ru -0.27 4.67 -2.35", "Ru 1.17 2.22 -2.36", "Ru 2.44 0.01 -2.35", "O -5.66 3.03 -1.21"]}, "run_times": ["the ground state of a slab in VASP, in PBEsol and then RPBE and then r²SCAN (89 atoms): 1,318 s on 16 vCPUs (Intel Xeon).", "a core hole of a slab in VASP, in PBEsol and then RPBE and then r²SCAN, 6 runs (89 atoms): 1,332 to 2,665 s each on 16 vCPUs (AMD EPYC, Intel Xeon)."]}